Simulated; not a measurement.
{"material": "amorphous Ta₇₁Al₁₈Ba₁₁ oxide", "family": "optical oxide films and glasses", "design": {"base": "Ta", "second": "Al", "second_percent": 18, "third": "Ba", "third_percent": 11, "fourth": null, "fourth_percent": 0}, "nominal_atomic_percent": {"Al": 5.71, "Ba": 3.49, "O": 68.3, "Ta": 22.5}, "method": "One cell of this glass, which learned potentials quenched from the melt and DFT then relaxed. One cell's values scatter about the glass's. Springs kept the hot anions from pairing. So fast a quench leaves more disorder than a real glass has, and the composition may really crystallise or unmix. VASP then calculated the cells in r²SCAN+rVV10 at one k-point, without spin. A cell counts as relaxed if no force is over 0.15 eV/Å. A learned potential proposes how the ions follow a strain or a field, and directions in which it slides are pinned. That can leave one cell's modulus a fifth too high. The moduli are Voigt's averages, an upper bound. Neighbours are counted within 1.32 times the cation's usual distance to its three nearest anions, and their means are over the cations. The mean bond length averages each kind of bond's median. The formation energy is from the elements' crystals and molecules, whose runs had their own cutoff and k-meshes, with no correction. The electrons' responses are plain r²SCAN's. The spectrum is of independent electrons on a finer mesh, with the empty bands raised by HSE06's shift. Tauc's line is fitted where α is 30,000 to 200,000 per cm, and no gap is given where it ends well below the cells' lowest transitions. The index is at 633 nm, from ε∞ in a finite field, with that spectrum's dispersion.", "check_against_measurements": {"summary": "Against measurements on dense films and bulk glasses of oxides and oxynitrides, this method's mean error, and its root-mean-square error in a change, were: density 1% low and 5% (45 cases); Young's modulus 18% low and 21% (29 cases); index 1% high and 3% (34 cases); dielectric constant κ 3% low and 37% (76 cases); Tauc gap 13% low and 23% (31 cases, and 1 with no value). Over amorphous materials of all sorts, they were 1% high and 2% for 50 bond lengths, and 1% high and 13% for 53 coordination numbers. No formation energy or thermal conductivity was compared.", "properties": {"density": {"bar": "met", "least_change_taken_as_resolved": "12%"}, "Young's modulus": {"bar": "missed, with an error in a change of 21% (23% among films), against a bar of 11% and 64% for predicting no change", "least_change_taken_as_resolved": "26%"}, "refractive index": {"bar": "missed, with an error in a change of 4.1% among films, against a bar of 3.5% and 19% for predicting no change", "least_change_taken_as_resolved": "7%"}, "dielectric constant κ": {"bar": "missed, with an error in a change of 37% (45% among films), against a bar of 15% and 90% for predicting no change", "least_change_taken_as_resolved": "57%"}, "Tauc gap": {"bar": "missed, with an error in a change of 23%, against a bar of 9% and 39% for predicting no change", "least_change_taken_as_resolved": "26%"}, "mean bond length": {"bar": "missed, with an error in a change of 2.7% among films, against a bar of 2% and 22% for predicting no change", "least_change_taken_as_resolved": "4%"}, "mean coordination number": {"bar": "missed, with an error in a change of 13% (15% among films), against a bar of 10% and 69% for predicting no change", "least_change_taken_as_resolved": "17%"}}}, "atoms_in_the_cell": {"Al": 5, "Ba": 4, "O": 69, "Ta": 23}, "density_g_per_cm3": 6.865, "youngs_modulus_gpa": 94.678, "mean_coordination": 5.906, "mean_bond_length_angstrom": 2.092, "formation_energy_ev_per_atom": -3.121, "static_dielectric_constant": 16.688, "refractive_index": 1.993, "tauc_gap_ev": 4.856, "bulk_modulus_gpa": 80.6, "shear_modulus_gpa": 36.297, "electronic_dielectric_constant": 3.83, "hse06_gap_between_levels_at_gamma_ev": 4.719, "failures": [], "structure_from_the_learned_potential": {"cubic_cell_side_angstrom": 11.351, "positions_angstrom": {"Al": [[2.093, 4.176, 9.569], [1.755, 1.63, 0.032], [7.258, 2.967, 5.138], [4.014, 10.185, 4.445], [5.181, 1.814, 3.406]], "Ba": [[9.479, 2.453, 2.257], [7.98, 1.247, 9.248], [4.603, 5.323, 3.745], [0.936, 6.176, 5.664]], "O": [[10.919, 4.315, 0.477], [4.88, 3.878, 1.323], [1.175, 2.778, 10.179], [5.966, 1.442, 1.843], [1.262, 1.366, 4.119], [1.135, 6.812, 3.045], [1.505, 8.693, 10.217], [1.26, 7.221, 7.946], [3.668, 3.618, 10.432], [10.469, 2.192, 8.432], [2.485, 5.829, 10.317], [7.692, 4.89, 0.889], [9.856, 6.316, 5.451], [3.566, 2.334, 2.965], [10.123, 1.395, 5.573], [6.621, 5.661, 8.611], [2.722, 8.921, 1.445], [8.587, 11.233, 1.229], [0.255, 10.792, 8.533], [0.213, 4.098, 3.332], [3.469, 1.352, 0.176], [4.037, 10.353, 6.235], [6.983, 9.75, 10.852], [0.312, 10.685, 5.891], [9.779, 6.042, 2.228], [5.361, 8.048, 7.787], [7.154, 5.887, 3.198], [8.888, 8.505, 1.031], [6.254, 7.69, 1.494], [5.727, 3.139, 4.364], [2.527, 4.094, 7.858], [7.058, 1.594, 6.46], [4.459, 5.784, 6.342], [2.418, 3.788, 4.968], [4.958, 0.381, 4.424], [2.198, 4.518, 1.715], [8.867, 4.311, 9.654], [10.406, 7.786, 9.792], [9.164, 11.302, 7.352], [1.152, 0.091, 10.981], [8.445, 8.017, 3.373], [6.073, 0.778, 10.897], [4.304, 1.842, 6.826], [7.248, 10.075, 2.771], [1.027, 2.026, 1.566], [7.933, 6.854, 10.879], [4.638, 8.63, 10.43], [6.855, 10.378, 5.808], [7.061, 7.354, 5.576], [1.348, 1.7, 6.909], [11.258, 9.135, 3.319], [8.939, 10.109, 4.533], [5.03, 10.147, 1.516], [7.695, 8.61, 8.77], [2.386, 10.146, 3.857], [5.366, 5.8, 10.877], [8.66, 3.885, 4.461], [10.488, 0.072, 2.959], [6.34, 3.264, 10.32], [5.75, 10.912, 8.3], [5.192, 8.892, 4.098], [7.819, 1.454, 4.131], [9.729, 2.095, 11.028], [7.085, 4.865, 6.063], [11.139, 9.541, 0.928], [9.61, 10.285, 10.222], [0.352, 5.007, 9.328], [3.819, 6.684, 1.544], [0.612, 6.903, 0.596]], "Ta": [[8.311, 5.699, 4.772], [8.007, 6.692, 1.641], [9.391, 9.872, 2.488], [0.23, 10.067, 10.312], [7.192, 4.983, 10.366], [8.539, 0.39, 5.502], [5.014, 2.347, 0.142], [0.23, 5.375, 1.888], [1.805, 2.88, 3.013], [4.601, 8.39, 0.948], [0.845, 6.912, 9.632], [5.35, 0.263, 6.484], [8.776, 8.589, 10.371], [2.707, 2.843, 6.548], [7.057, 8.996, 4.412], [1.024, 8.328, 1.839], [6.675, 11.045, 1.044], [0.667, 10.921, 4.132], [6.019, 6.353, 6.991], [5.928, 9.217, 9.115], [10.968, 0.718, 7.297], [3.815, 5.191, 0.32], [10.535, 3.401, 10.074]]}}, "structure_relaxed_by_dft": {"cubic_cell_side_angstrom": 11.29, "positions_angstrom": {"Al": [[2.071, 4.168, 9.528], [1.726, 1.606, 0.066], [7.245, 3.065, 5.106], [3.982, 10.118, 4.409], [5.187, 1.811, 3.372]], "Ba": [[9.411, 2.437, 2.223], [7.909, 1.302, 9.149], [4.531, 5.292, 3.723], [1.003, 6.137, 5.708]], "O": [[10.803, 4.324, 0.514], [4.861, 3.851, 1.318], [1.163, 2.782, 10.177], [5.968, 1.439, 1.812], [1.356, 1.319, 4.156], [1.124, 6.766, 3.08], [1.525, 8.635, 10.252], [1.304, 7.229, 7.934], [3.647, 3.594, 10.371], [10.433, 2.193, 8.388], [2.453, 5.8, 10.298], [7.691, 4.839, 0.875], [9.865, 6.326, 5.506], [3.575, 2.314, 2.911], [10.111, 1.381, 5.512], [6.582, 5.595, 8.526], [2.7, 8.894, 1.409], [8.558, 11.172, 1.238], [0.273, 10.698, 8.481], [0.203, 4.025, 3.376], [3.433, 1.304, 0.176], [3.992, 10.317, 6.19], [6.943, 9.671, 10.793], [0.325, 10.591, 5.894], [9.631, 5.882, 2.506], [5.37, 8.005, 7.642], [6.985, 5.885, 3.151], [8.863, 8.4, 1.041], [6.218, 7.664, 1.415], [5.7, 3.141, 4.331], [2.487, 4.104, 7.815], [7.038, 1.631, 6.406], [4.448, 5.701, 6.296], [2.415, 3.774, 4.924], [4.929, 0.373, 4.368], [2.157, 4.498, 1.743], [8.807, 4.282, 9.557], [10.373, 7.806, 9.737], [9.106, 11.257, 7.303], [1.085, 0.096, 10.932], [8.418, 7.902, 3.387], [6.019, 0.755, 10.81], [4.303, 1.871, 6.821], [7.214, 9.942, 2.711], [0.993, 1.985, 1.597], [7.882, 6.808, 10.786], [4.575, 8.598, 10.307], [6.816, 10.347, 5.762], [7.113, 7.319, 5.531], [1.357, 1.679, 6.895], [11.157, 9.042, 3.346], [8.879, 10.053, 4.49], [4.989, 10.109, 1.506], [7.671, 8.577, 8.682], [2.354, 9.995, 3.816], [5.342, 5.785, 10.817], [8.672, 3.911, 4.368], [10.46, 0.07, 2.957], [6.295, 3.238, 10.242], [5.723, 10.88, 8.232], [5.153, 8.813, 4.095], [7.769, 1.483, 4.082], [9.644, 2.076, 10.964], [7.116, 4.859, 5.911], [11.058, 9.508, 0.978], [9.536, 10.259, 10.188], [0.328, 4.997, 9.282], [3.791, 6.67, 1.538], [0.497, 6.866, 0.66]], "Ta": [[8.421, 5.769, 4.586], [7.883, 6.643, 1.632], [9.372, 9.791, 2.471], [0.201, 9.992, 10.253], [7.146, 4.957, 10.29], [8.486, 0.416, 5.452], [4.972, 2.316, 0.122], [0.166, 5.333, 1.971], [1.811, 2.853, 3.024], [4.542, 8.379, 0.892], [0.85, 6.896, 9.611], [5.318, 0.287, 6.435], [8.699, 8.553, 10.308], [2.703, 2.839, 6.52], [7.022, 8.94, 4.394], [1.013, 8.286, 1.867], [6.652, 10.979, 1.028], [0.67, 10.85, 4.134], [6.039, 6.268, 6.886], [5.881, 9.154, 8.998], [10.921, 0.708, 7.257], [3.796, 5.162, 0.342], [10.473, 3.39, 10.029]]}}, "run_times": ["melt and quench on the learned potential PET-MAD-S 1.6 (with VASP's single points, to correct its pressure), 6 runs (98 to 101 atoms): 7,624 to 13,702 s each on 4 vCPUs (AMD EPYC).", "r²SCAN+rVV10 relaxation in VASP, 6 runs (98 to 101 atoms): 936 to 1,885 s each on 16 vCPUs (AMD EPYC).", "r²SCAN response to a field in VASP, 4 runs (98 to 101 atoms): 1,227 to 4,126 s each on 16 vCPUs (AMD EPYC, Intel Xeon).", "r²SCAN response to a field in VASP (again, by damped steps, as the Born charges had missed their sum rule) (98 atoms): 1,628 s on 16 vCPUs (Intel Xeon).", "r²SCAN+rVV10 force constants in VASP, 4 runs (98 to 101 atoms): 769 to 1,509 s each on 16 vCPUs (AMD EPYC).", "r²SCAN+rVV10 elastic constants in VASP, 6 runs (98 to 101 atoms): 694 to 1,418 s each on 16 vCPUs (AMD EPYC, Intel Xeon).", "HSE06 levels in VASP, 4 runs (98 to 101 atoms): 307 to 357 s each on 16 vCPUs (AMD EPYC, Intel Xeon).", "r²SCAN optical spectrum in VASP, 4 runs (98 to 101 atoms): 603 to 957 s each on 16 vCPUs (AMD EPYC, Intel Xeon)."]}